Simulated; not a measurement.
{"series": "Mg in the voids of amorphous Ta–Si–N with about 2.5 to 3 Ta to each Si", "what_changes": "the share of N", "about": "These values are gathered from the members' own records, and the series may have further members that aren't given here. A pair of members is compared in the methods that have both. The methods disagree on it if two put it in opposite orders, each by more than any stated margin, and it's otherwise too close to tell if one is within that margin. Signs are counted likewise. A percentage is null where the mean size is within the margin. Agreement between methods doesn't show that they're right.", "quantities": [{"quantity": "the mean solution energy of an extra atom that was put into a void, against its element, in eV", "methods_and_checks": ["Plane-wave PAW DFT, on paths that a learned potential proposed, in cells of 100 to 120 atoms that learned potentials quenched. The other methods are single points on them, and PBEsol's and RPBE's are scaled to their own volumes. This missed its check. It rests on three loose measurements of Cu's activation energy, with a mark of 25% on average. The last probably includes the energy of solution, and our mean top over the element is 58% under it. We found no value that we could use for amorphous Ta–N, Ta–Si–N, Ti–Si–N, W–N or a carbide. In 32 scored cases in metallic glasses the same barrier was on average 53% off, and too low in all. So these single hops' barriers and rates shouldn't be taken for those of long-range diffusion. No solution energy was checked. Sites differ, so in nitrides and carbides a case's mean solution energy has a standard error of about 0.24 eV (34% of its typical size), and its mean barrier one of 0.23 eV (18%). In other hosts those are 0.16 eV (26%) and 0.18 eV (16%)."], "members": [{"member": "amorphous Ta₇₅Si₂₅", "note": "In 2 of 6 places it took a host atom's site. Its record has doubts on 1 of 6 places.", "r²SCAN": 2.47, "PBEsol": 2.44, "RPBE": 2.37}, {"member": "amorphous Ta₅₀Si₂₀N₃₀", "note": "In 1 of 6 places it took a host atom's site. Its record has doubts on 2 of 6 places.", "r²SCAN": 0.73, "PBEsol": 0.67, "RPBE": 0.82}, {"member": "amorphous Ta₃₆Si₁₄N₅₀", "note": "Its record has doubts on 4 of 6 places.", "r²SCAN": -0.8, "PBEsol": -0.96, "RPBE": -0.51}], "agreement": {"margin": 0.05, "all methods": {"on_each_member's_sign": {"agree": 3, "disagree": 0}, "on_each_pair's_order": {"agree": 3, "disagree": 0}}, "PBEsol against r²SCAN": {"on_each_member's_sign": {"agree": 3, "disagree": 0}, "on_each_pair's_order": {"agree": 3, "disagree": 0}, "mean_difference": -0.0833, "mean_absolute_difference_as_percent_of_the_mean_size": 6.3, "mean_absolute_difference_in_changes_between_members_as_percent_of_their_mean_size": 4.0}, "RPBE against r²SCAN": {"on_each_member's_sign": {"agree": 3, "disagree": 0}, "on_each_pair's_order": {"agree": 3, "disagree": 0}, "mean_difference": 0.0933, "mean_absolute_difference_as_percent_of_the_mean_size": 12.0, "mean_absolute_difference_in_changes_between_members_as_percent_of_their_mean_size": 11.9}}}, {"quantity": "the mean barrier of the lowest single hop that was found from where it came to rest, in eV", "methods_and_checks": ["Plane-wave PAW DFT, on paths that a learned potential proposed, in cells of 100 to 120 atoms that learned potentials quenched. The other methods are single points on them, and PBEsol's and RPBE's are scaled to their own volumes. This missed its check. It rests on three loose measurements of Cu's activation energy, with a mark of 25% on average. The last probably includes the energy of solution, and our mean top over the element is 58% under it. We found no value that we could use for amorphous Ta–N, Ta–Si–N, Ti–Si–N, W–N or a carbide. In 32 scored cases in metallic glasses the same barrier was on average 53% off, and too low in all. So these single hops' barriers and rates shouldn't be taken for those of long-range diffusion. No solution energy was checked. Sites differ, so in nitrides and carbides a case's mean solution energy has a standard error of about 0.24 eV (34% of its typical size), and its mean barrier one of 0.23 eV (18%). In other hosts those are 0.16 eV (26%) and 0.18 eV (16%)."], "members": [{"member": "amorphous Ta₇₅Si₂₅", "note": "In 2 of 6 places it took a host atom's site. Its record has doubts on 1 of 6 places.", "PBEsol": 0.95, "RPBE": 0.98}, {"member": "amorphous Ta₅₀Si₂₀N₃₀", "note": "In 1 of 6 places it took a host atom's site. Its record has doubts on 2 of 6 places.", "r²SCAN": 1.67, "PBEsol": 1.68, "RPBE": 1.54}, {"member": "amorphous Ta₃₆Si₁₄N₅₀", "note": "Its record has doubts on 4 of 6 places.", "r²SCAN": 2.03, "PBEsol": 1.8, "RPBE": 1.83}]}, {"quantity": "the mean energy at that hop's top, against the guest's element, in eV", "methods_and_checks": ["Plane-wave PAW DFT, on paths that a learned potential proposed, in cells of 100 to 120 atoms that learned potentials quenched. The other methods are single points on them, and PBEsol's and RPBE's are scaled to their own volumes. This missed its check. It rests on three loose measurements of Cu's activation energy, with a mark of 25% on average. The last probably includes the energy of solution, and our mean top over the element is 58% under it. We found no value that we could use for amorphous Ta–N, Ta–Si–N, Ti–Si–N, W–N or a carbide. In 32 scored cases in metallic glasses the same barrier was on average 53% off, and too low in all. So these single hops' barriers and rates shouldn't be taken for those of long-range diffusion. No solution energy was checked. Sites differ, so in nitrides and carbides a case's mean solution energy has a standard error of about 0.24 eV (34% of its typical size), and its mean barrier one of 0.23 eV (18%). In other hosts those are 0.16 eV (26%) and 0.18 eV (16%)."], "members": [{"member": "amorphous Ta₇₅Si₂₅", "note": "In 2 of 6 places it took a host atom's site. Its record has doubts on 1 of 6 places.", "r²SCAN": 3.52, "PBEsol": 3.4, "RPBE": 3.35}, {"member": "amorphous Ta₅₀Si₂₀N₃₀", "note": "In 1 of 6 places it took a host atom's site. Its record has doubts on 2 of 6 places.", "r²SCAN": 2.4, "PBEsol": 2.35, "RPBE": 2.35}, {"member": "amorphous Ta₃₆Si₁₄N₅₀", "note": "Its record has doubts on 4 of 6 places.", "r²SCAN": 1.23, "PBEsol": 0.84, "RPBE": 1.33}], "agreement": {"margin": 0.05, "all methods": {"on_each_member's_sign": {"agree": 3, "disagree": 0}, "on_each_pair's_order": {"agree": 3, "disagree": 0}}, "PBEsol against r²SCAN": {"on_each_member's_sign": {"agree": 3, "disagree": 0}, "on_each_pair's_order": {"agree": 3, "disagree": 0}, "mean_difference": -0.187, "mean_absolute_difference_as_percent_of_the_mean_size": 7.8, "mean_absolute_difference_in_changes_between_members_as_percent_of_their_mean_size": 14.8}, "RPBE against r²SCAN": {"on_each_member's_sign": {"agree": 3, "disagree": 0}, "on_each_pair's_order": {"agree": 3, "disagree": 0}, "mean_difference": -0.04, "mean_absolute_difference_as_percent_of_the_mean_size": 4.5, "mean_absolute_difference_in_changes_between_members_as_percent_of_their_mean_size": 11.8}}}]}